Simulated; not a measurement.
{"formula": "Ca2MnSe3", "space_group": "Cmcm", "property": "band gap", "method": {"name": "HSE06, without phonons or spin–orbit coupling", "program": "dft", "known_error": "In our tests on eight chalcogenides of divalent manganese, HSE06 missed the measured gap by 0.3 eV on average, and was about 1 eV too narrow in the one oxide."}, "notes": ["Whether the gap is direct is judged in the zone of the magnetic cell, which is twice as large as the crystal's primitive cell and folds its bands.", "Excitations within a partly filled d shell can absorb light far below this gap.", "The remaining notes are on the crystal's structure and ground state.", "r²SCAN+rVV10 can choose the wrong magnetic order, or give one to a crystal that really has none."], "caution": "The crystal's structure or ground state is in some doubt; see the notes after the results.", "structure": {"cell": {"a": 4.049, "b": 13.25, "c": 11.172}, "sites": [["Ca", "4a", 0, 0, 0], ["Ca", "4c", 0, 0.238, 0.25], ["Mn", "4c", 0, 0.5219, 0.25], ["Se", "4c", 0, 0.9088, 0.25], ["Se", "8f", 0, 0.3571, 0.5812]], "relaxed_in": "r²SCAN+rVV10", "starting_structure": "a calculated one from the Open Quantum Materials Database"}, "values": {"band_gap_eV": 2.7, "gap_type": "indirect", "least_direct_gap_eV": 2.74}, "ground_state": {"method": "r²SCAN+rVV10", "program": "dft", "energy_above_hull_meV_per_atom": 108, "band_gap_eV": 1.86, "magnetic_order": "antiferromagnetic"}, "notes_on_the_results": {"notes": ["The remaining notes are on the crystal's structure and ground state.", "Another structure of this formula, one built by analogy with a form of Ba₂MnSe₃, in space group Pnma, lies 11 meV per atom below the crystal."]}, "run_times": {"this_property": ["HSE06 single point with band energies (24 atoms, 12 k-points, bands at 8 k-points, spin-polarised): 1.9 min on 32 vCPUs (Intel Xeon)."]}}